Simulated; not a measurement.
{"material": "amorphous Si₉₁Al₉ oxide", "family": "silicate glasses and oxynitrides", "design": {"base": "Si", "second": "Al", "second_percent": 9, "third": null, "third_percent": 0, "fourth": null, "fourth_percent": 0, "nitrogen": 0}, "nominal_atomic_percent": {"Al": 3.05, "O": 66.16, "Si": 30.8}, "method": "One cell of this glass, which learned potentials quenched from the melt and DFT then relaxed. One cell's values scatter about the glass's. Springs kept the hot anions from pairing. So fast a quench leaves more disorder than a real glass has, and the composition may really crystallise or unmix. VASP then calculated the cells in r²SCAN+rVV10 at one k-point, without spin. A cell counts as relaxed if no force is over 0.15 eV/Å. A learned potential proposes how the ions follow a strain or a field, and directions in which it slides are pinned. That can leave one cell's modulus a fifth too high. The moduli are Voigt's averages, an upper bound. Neighbours are counted within 1.32 times the cation's usual distance to its three nearest anions, and their means are over the cations. The mean bond length averages each kind of bond's median. The formation energy is from the elements' crystals and molecules, whose runs had their own cutoff and k-meshes, with no correction. The electrons' responses are plain r²SCAN's. The spectrum is of independent electrons on a finer mesh, with the empty bands raised by HSE06's shift. Tauc's line is fitted where α is 30,000 to 200,000 per cm, and no gap is given where it ends well below the cells' lowest transitions. The index is at 633 nm, from ε∞ in a finite field, with that spectrum's dispersion.", "check_against_measurements": {"summary": "Against measurements on dense films and bulk glasses of oxides and oxynitrides, this method's mean error, and its root-mean-square error in a change, were: density 1% low and 5% (45 cases); Young's modulus 18% low and 21% (29 cases); index 1% high and 3% (34 cases); dielectric constant κ 3% low and 37% (76 cases); Tauc gap 13% low and 23% (31 cases, and 1 with no value). Over amorphous materials of all sorts, they were 1% high and 2% for 50 bond lengths, and 1% high and 13% for 53 coordination numbers. No formation energy or thermal conductivity was compared.", "properties": {"density": {"bar": "met", "least_change_taken_as_resolved": "12%"}, "Young's modulus": {"bar": "missed, with an error in a change of 21% (23% among films), against a bar of 11% and 64% for predicting no change", "least_change_taken_as_resolved": "26%"}, "refractive index": {"bar": "missed, with an error in a change of 4.1% among films, against a bar of 3.5% and 19% for predicting no change", "least_change_taken_as_resolved": "7%"}, "dielectric constant κ": {"bar": "missed, with an error in a change of 37% (45% among films), against a bar of 15% and 90% for predicting no change", "least_change_taken_as_resolved": "57%"}, "Tauc gap": {"bar": "missed, with an error in a change of 23%, against a bar of 9% and 39% for predicting no change", "least_change_taken_as_resolved": "26%"}, "mean bond length": {"bar": "missed, with an error in a change of 2.7% among films, against a bar of 2% and 22% for predicting no change", "least_change_taken_as_resolved": "4%"}, "mean coordination number": {"bar": "missed, with an error in a change of 13% (15% among films), against a bar of 10% and 69% for predicting no change", "least_change_taken_as_resolved": "17%"}}}, "atoms_in_the_cell": {"Al": 2, "O": 65, "Si": 31}, "density_g_per_cm3": 2.274, "youngs_modulus_gpa": 77.411, "mean_coordination": 4.0, "mean_bond_length_angstrom": 1.625, "formation_energy_ev_per_atom": -2.978, "static_dielectric_constant": 3.939, "refractive_index": 1.477, "tauc_gap_ev": 7.65, "bulk_modulus_gpa": 43.506, "shear_modulus_gpa": 32.162, "electronic_dielectric_constant": 2.158, "hse06_gap_between_levels_at_gamma_ev": 6.47, "failures": [], "structure_from_the_learned_potential": {"cubic_cell_side_angstrom": 11.292, "positions_angstrom": {"Al": [[8.618, 8.491, 3.575], [8.145, 1.279, 7.0]], "O": [[10.709, 7.494, 0.727], [8.171, 1.494, 8.722], [0.796, 0.094, 0.247], [3.487, 10.657, 0.773], [10.079, 0.318, 4.431], [5.339, 9.098, 11.048], [6.008, 10.385, 1.884], [5.202, 10.989, 4.166], [9.898, 0.104, 1.882], [4.867, 7.286, 9.167], [1.043, 2.091, 4.394], [0.408, 3.849, 8.137], [5.748, 0.429, 11.031], [0.817, 7.987, 4.366], [2.485, 5.92, 9.19], [8.493, 7.777, 10.652], [0.164, 10.913, 8.968], [0.991, 1.532, 7.28], [9.221, 4.872, 6.932], [8.348, 7.086, 7.904], [10.645, 7.065, 6.41], [10.556, 4.124, 4.851], [2.888, 4.81, 4.934], [2.791, 8.125, 7.821], [7.809, 3.934, 5.044], [10.096, 2.433, 2.973], [3.959, 5.89, 7.083], [2.855, 3.447, 7.076], [10.046, 9.916, 11.089], [1.736, 0.368, 2.527], [9.529, 3.621, 9.757], [5.866, 2.937, 3.786], [0.067, 10.502, 6.406], [1.471, 8.661, 1.833], [8.684, 10.938, 6.612], [1.943, 6.648, 0.326], [3.047, 4.297, 11.137], [8.683, 8.774, 1.867], [3.229, 9.057, 3.736], [0.532, 4.694, 10.599], [9.777, 1.296, 10.834], [2.51, 6.554, 3.037], [9.852, 8.895, 8.781], [5.352, 2.479, 1.381], [7.406, 2.529, 10.98], [9.791, 9.141, 4.928], [7.003, 8.985, 8.978], [4.596, 9.857, 8.668], [9.545, 7.023, 3.911], [1.12, 4.232, 3.002], [7.742, 0.645, 3.246], [7.25, 9.407, 4.018], [5.247, 3.991, 6.018], [10.469, 6.0, 8.866], [2.387, 10.707, 7.685], [2.758, 1.814, 0.51], [4.183, 9.556, 6.107], [2.716, 0.073, 4.914], [0.915, 8.733, 10.357], [6.704, 1.796, 6.151], [3.518, 1.998, 3.35], [4.787, 2.642, 10.175], [3.855, 4.373, 2.562], [2.255, 2.437, 9.375], [9.418, 2.3, 6.371]], "Si": [[10.826, 4.485, 9.342], [9.392, 8.394, 0.537], [8.391, 8.192, 9.067], [9.691, 6.277, 7.469], [3.542, 6.785, 8.336], [0.902, 11.261, 7.544], [5.886, 2.035, 11.213], [0.048, 3.226, 3.77], [3.232, 2.786, 10.599], [8.696, 2.236, 10.008], [5.113, 10.484, 0.563], [6.417, 3.115, 5.294], [1.994, 5.385, 10.63], [10.998, 9.57, 9.676], [4.658, 2.967, 2.752], [1.648, 2.844, 7.934], [2.23, 0.377, 0.998], [2.566, 4.969, 3.362], [9.917, 10.624, 5.682], [3.759, 4.515, 6.263], [5.473, 8.775, 9.475], [2.241, 1.174, 3.837], [0.972, 7.898, 0.494], [2.029, 8.072, 3.269], [10.485, 0.19, 0.419], [9.251, 3.757, 5.771], [3.868, 10.232, 4.686], [3.48, 9.564, 7.548], [6.596, 10.711, 3.358], [9.365, 0.96, 3.157], [10.627, 7.666, 4.916]]}}, "structure_relaxed_by_dft": {"cubic_cell_side_angstrom": 11.278, "positions_angstrom": {"Al": [[8.61, 8.472, 3.575], [8.132, 1.269, 6.995]], "O": [[10.697, 7.479, 0.718], [8.16, 1.485, 8.713], [0.797, 0.076, 0.247], [3.487, 10.634, 0.776], [10.075, 0.317, 4.426], [5.34, 9.072, 11.045], [5.999, 10.376, 1.897], [5.202, 10.987, 4.178], [9.886, 0.1, 1.882], [4.852, 7.281, 9.143], [1.048, 2.105, 4.392], [0.405, 3.861, 8.125], [5.75, 0.412, 11.011], [0.823, 7.984, 4.364], [2.476, 5.908, 9.179], [8.478, 7.775, 10.629], [0.163, 10.909, 8.958], [0.975, 1.538, 7.261], [9.215, 4.866, 6.931], [8.337, 7.081, 7.889], [10.644, 7.062, 6.415], [10.548, 4.126, 4.846], [2.869, 4.795, 4.92], [2.77, 8.123, 7.814], [7.801, 3.933, 5.039], [10.092, 2.435, 2.964], [3.938, 5.886, 7.06], [2.848, 3.436, 7.061], [10.037, 9.897, 11.078], [1.73, 0.366, 2.528], [9.518, 3.613, 9.748], [5.871, 2.929, 3.768], [0.073, 10.479, 6.398], [1.464, 8.663, 1.83], [8.676, 10.919, 6.608], [1.947, 6.639, 0.331], [3.055, 4.289, 11.129], [8.679, 8.763, 1.87], [3.23, 9.064, 3.724], [0.535, 4.676, 10.602], [9.765, 1.284, 10.816], [2.516, 6.557, 3.033], [9.835, 8.898, 8.762], [5.338, 2.456, 1.37], [7.397, 2.525, 10.968], [9.785, 9.127, 4.921], [6.986, 8.985, 8.956], [4.578, 9.856, 8.677], [9.534, 7.004, 3.917], [1.119, 4.239, 2.977], [7.736, 0.653, 3.251], [7.252, 9.399, 4.026], [5.231, 3.978, 5.996], [10.456, 6.0, 8.872], [2.383, 10.707, 7.674], [2.748, 1.809, 0.512], [4.177, 9.539, 6.107], [2.713, 0.082, 4.922], [0.92, 8.724, 10.34], [6.698, 1.787, 6.135], [3.52, 1.988, 3.343], [4.777, 2.621, 10.148], [3.857, 4.368, 2.554], [2.24, 2.436, 9.363], [9.404, 2.293, 6.362]], "Si": [[10.813, 4.482, 9.342], [9.377, 8.378, 0.535], [8.374, 8.193, 9.045], [9.685, 6.272, 7.469], [3.524, 6.778, 8.317], [0.898, 11.254, 7.533], [5.878, 2.019, 11.188], [0.053, 3.235, 3.757], [3.224, 2.776, 10.586], [8.686, 2.229, 9.999], [5.114, 10.46, 0.569], [6.408, 3.107, 5.28], [1.996, 5.374, 10.623], [10.987, 9.561, 9.659], [4.657, 2.958, 2.74], [1.637, 2.844, 7.921], [2.229, 0.365, 0.997], [2.566, 4.97, 3.346], [9.909, 10.607, 5.675], [3.744, 4.507, 6.246], [5.461, 8.765, 9.467], [2.237, 1.174, 3.836], [0.974, 7.89, 0.492], [2.031, 8.076, 3.264], [10.473, 0.181, 0.42], [9.244, 3.754, 5.768], [3.868, 10.228, 4.69], [3.471, 9.561, 7.547], [6.593, 10.703, 3.367], [9.358, 0.963, 3.155], [10.621, 7.655, 4.917]]}}, "run_times": ["melt and quench on the learned potential PET-MAD-S 1.6 (with VASP's single points, to correct its pressure), 6 runs (98 to 103 atoms): 4,566 to 10,377 s each on 4 vCPUs (AMD EPYC).", "r²SCAN+rVV10 relaxation in VASP, 6 runs (98 to 103 atoms): 283 to 410 s each on 16 vCPUs (AMD EPYC).", "r²SCAN response to a field in VASP, 4 runs (98 to 103 atoms): 972 to 3,811 s each on 16 vCPUs (AMD EPYC).", "r²SCAN response to a field in VASP (again, by damped steps, as the Born charges had missed their sum rule), 4 runs (98 to 103 atoms): 1,854 to 3,002 s each on 16 vCPUs (AMD EPYC).", "r²SCAN+rVV10 force constants in VASP, 4 runs (98 to 103 atoms): 431 to 641 s each on 16 vCPUs (AMD EPYC, Intel Xeon).", "r²SCAN+rVV10 elastic constants in VASP, 6 runs (98 to 103 atoms): 645 to 1,342 s each on 16 vCPUs (AMD EPYC).", "HSE06 levels in VASP, 4 runs (98 to 103 atoms): 143 to 332 s each on 16 vCPUs (AMD EPYC).", "r²SCAN optical spectrum in VASP, 4 runs (98 to 103 atoms): 437 to 675 s each on 16 vCPUs (AMD EPYC)."]}